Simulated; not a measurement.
{"formula": "MnPt2Zn", "space_group": "Pmmm", "property": "magnetic ground state among collinear orders", "method": {"name": "r²SCAN", "program": "dft", "known_error": "On metals of V to Ni other than oxides and halides in our tests, it told rightly whether a magnet has a net moment or is an antiferromagnet in 82 of 96, made strong magnets' net moments 14% too large on average, and gave moments to 13 of 22 that have no magnetic order. Its competing phases and elements may have used any of our builds. Put on one zero, their energies agreed within 0.13 meV per atom in nine of ten, but about one magnetic run in fifty ended in another state."}, "notes": ["The moments are spins alone, and a site's is that within a sphere whose radius is about 0.4 of its atom's shortest bond.", "The values with spin–orbit coupling rest on a further run, with no atom moved and the spins started along c. All the others leave it out.", "Plain r²SCAN's moments in the antiferromagnetic metals that we tested were about right where the measured ones are large, but 1 to 2 μB too high where those are about 2 μB or less. Plain r²SCAN also gives moments, small or large, to many metals that have no magnetic order."], "caution": "Some of these results are doubtful; see the notes after them.", "structure": {"cell": {"a": 2.848, "b": 3.56, "c": 5.697}, "sites": [["Mn", "1a", 0, 0, 0], ["Pt", "2t", 0.5, 0.5, 0.2512], ["Zn", "1c", 0, 0, 0.5]], "relaxed_in": "r²SCAN", "starting_structure": "a calculated one from the Alexandria database"}, "values": {"magnetic_order": "antiferromagnetic", "kind_of_order_is_decided_in_this_method": true, "net_moment_μB_per_formula_unit": 0.0, "site_moments_μB": {"Mn": [4.01, -4.01]}, "with_spin_orbit": {"sizes_of_spin_moments_μB": {"Mn": 4.0}}, "without_it_on_the_same_k_points": {"sizes_of_spin_moments_μB": {"Mn": 4.02}}, "list_of_orders": [{"order": "the ground state's order (spins opposed in all of the Mn–Mn pairs at 2.89 Å, none at 3.50 Å and none at 5.75 Å)", "energy_meV_per_magnetic_atom": -76}, {"order": "spins opposed in all of the Mn–Mn pairs at 2.89 Å, none at 3.50 Å and all at 5.75 Å", "energy_meV_per_magnetic_atom": -51}, {"order": "parallel spins", "energy_meV_per_magnetic_atom": 0}, {"order": "spins opposed in none of the Mn–Mn pairs at 2.89 Å, none at 3.50 Å and all at 5.75 Å", "energy_meV_per_magnetic_atom": 32}]}, "ground_state": {"method": "r²SCAN", "program": "dft", "energy_above_hull_meV_per_atom": 0}, "notes_on_the_results": {"notes": ["By their coarse meshes of k-points, the list's energies can be several meV off.", "Spins are opposed in all of the Mn–Mn pairs at 2.85 Å and in none at 3.56 Å. The spins form alternating (100) layers, 2.8 Å apart.", "This is the lowest state found from nine collinear starts. The list's distances and energies, per Mn, are from rougher runs with fewer k-points, on the structure relaxed from parallel spins. With the two compared states relaxed and with the full k-points, this state lies 82 meV per Mn below parallel spins. The list leaves out further states, from +51 up."]}}